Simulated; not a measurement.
{"formula": "K6Au2I3Cl", "space_group": "C2/m", "property": "orbital make-up of the electronic states", "method": {"name": "r²SCAN+rVV10, with Löwdin's projections of the states", "program": "our DFT code", "known_error": "In our tests on 61 crystals, our DFT code and VASP agreed within 0.05 eV on a centre and 1 point on a share nine times in ten, but another choice of orbitals often changes a share by 10 to 60% of itself, and typically moves a centre by 0.1 eV, or by 0.3 for an early metal's d and 0.7 for a metal's p."}, "notes": ["Our DFT code projects the states on free atoms' orbitals, made orthogonal by Löwdin's method, and our own script averages over energy, so counts and shares are approximate.", "A shell's centre is the mean energy of the middle 80% of its filled states, over all its element's atoms, and its marks are the means around their 10% and 90% points. Its count includes its share of the bonds, so a formally empty shell has one too.", "Energies are from the valence-band top, and states are counted down to −12 eV, or −17 for K 3p, I 5p and Cl 3p. A shell may have gaps between its marks, so its centre is a mean and needn't be a level. Weight in a distant band can pull a mark far out, and the centre too.", "The shares of the highest filled and the lowest empty state are means over any states that are degenerate with them. Those within 0.3 eV can differ, since a flatter band nearby can outweigh that state.", "These states are calculated without spin–orbit coupling, which would split Au 5d and I 5p.", "The remaining notes are on the crystal's structure and ground state.", "In our tests on compounds of Rh, Ir, Pd, Pt or Au with oxygen or a halogen, the gap in r²SCAN+rVV10 was typically 30 to 50% narrower than HSE06's, which may itself be too wide.", "With spin–orbit coupling a gap in r²SCAN+rVV10 is usually too narrow, so it needn't be nearer the real one than the gap without."], "caution": "Some of these results are doubtful; see the notes after them.", "values": {"filled_shells": {"K 3p": {"electrons_per_atom": 6.0, "centre_eV": -12.53, "lower_mark_eV": -12.6, "upper_mark_eV": -12.4}, "Au 5d": {"electrons_per_atom": 9.9, "centre_eV": -1.1, "lower_mark_eV": -1.2, "upper_mark_eV": -0.9}, "I 5p": {"electrons_per_atom": 5.7, "centre_eV": -0.91, "lower_mark_eV": -1.4, "upper_mark_eV": -0.4}, "Cl 3p": {"electrons_per_atom": 5.8, "centre_eV": -1.99, "lower_mark_eV": -2.1, "upper_mark_eV": -1.6}}, "shares_within_0.3_eV_of_the_valence_band_top_percent": {"I 5p": 21, "Au 5d": 2, "the rest": 76}, "shares_within_0.3_eV_of_the_conduction_band_bottom_percent": {"I 5p": 3, "Cl 3p": 1, "the rest": 96}, "shares_of_the_highest_filled_state_percent": {"I 5p": 4, "the rest": 96}, "shares_of_the_lowest_empty_state_percent": {"I 5p": 3, "the rest": 97}}, "structure": {"cell": {"a": 8.278, "b": 14.324, "c": 8.212, "beta": 109.61}, "sites": [["K", "4i", 0.2558, 0, 0.2325], ["K", "8j", 0.237, 0.339, 0.2284], ["Au", "4g", 0, 0.1657, 0], ["I", "2c", 0, 0, 0.5], ["I", "4h", 0, 0.3289, 0.5], ["Cl", "2b", 0, 0.5, 0]], "relaxed_in": "r²SCAN+rVV10", "starting_structure": "a calculated one from the Alexandria database"}, "ground_state": {"method": "r²SCAN+rVV10", "program": "our DFT code", "energy_above_hull_meV_per_atom": 58, "magnetic_order": "none"}, "notes_on_the_results": {"notes": ["The highest energy at which K 3p holds most of the states is −12.35 eV, and the next band begins 1.35 eV above that.", "The rest of the states lies in shells that aren't named, such as most elements' outer s, or in no orbital, as between the atoms. At the valence-band top and conduction-band bottom it is so large that the named shells are a poor description. Most metals' empty p shells aren't projected on, so their neighbours' counts and shares take in part of that weight."]}, "run_times": {"this_property": ["Our DFT code, r²SCAN+rVV10 single point with density of states (12 atoms, 4×4×4 k-mesh, 448-point k-mesh for the density of states): 60 s on 16 vCPUs (Intel Xeon)."]}}